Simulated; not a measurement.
{"formula": "ScZrN2", "space_group": "P4/mmm", "property": "surface energy and work function", "of": {"face": "(1 0 0)", "termination": "half a plane of ZrN, with ScN at 1.61 Å beneath it as cut"}, "method": {"name": "r²SCAN on a slab", "program": "dft", "known_error": "In our r²SCAN tests, work functions were 0.2 eV too low on average and up to 0.7 (37 faces of 16 crystals), and five elements' mean surface energies within 21% of measurement; compounds' are untested."}, "notes": ["The surface stress is rough: in our test on one face of a metal, it went from 0.8 to 1.9 N/m with the mesh and the thickness.", "The cut leaves half of one plane on each side, and a face that ends in a whole plane can have very different values.", "The slab is bare and stoichiometric. A learned potential (PET-OMat) chose its cut and starting positions, from which r²SCAN relaxed it. A reconstruction may have been missed, and no other thickness was tried."], "structure": {"cell": {"a": 3.213, "c": 4.532}, "sites": [["Sc", "1a", 0, 0, 0], ["Zr", "1d", 0.5, 0.5, 0.5], ["N", "1b", 0, 0, 0.5], ["N", "1c", 0.5, 0.5, 0]], "relaxed_in": "r²SCAN", "starting_structure": "a calculated one, made by putting other elements into a structure from the Materials Project or the Crystallography Open Database and relaxing it with the learned potential PET-OMat", "slab": {"atoms": 40, "thickness_A": 16.1, "surface_cell": {"a": 4.53, "b": 6.43, "gamma": 90.0}}}, "values": {"surface_energy_J_per_m2": 2.29, "work_function_eV": 1.95, "tensile_surface_stress_averaged_over_directions_N_per_m": 1.2, "outer_atoms_move_out_from_slab_middle_A": {"Zr": -0.24, "N": -0.13}}, "ground_state": {"method": "r²SCAN", "program": "dft", "energy_above_hull_meV_per_atom": 0, "magnetic_order": "none"}, "notes_on_the_results": {"notes": ["The cut breaks 27.5 Sc–Zr (3.21 Å), 13.7 Sc–N (2.27 Å), 13.7 Zr–N (2.27 Å), 13.7 Zr–Zr (3.21 Å) and 6.9 Sc–Sc (3.21 Å) bonds per nm², for the two new faces together."]}, "run_times": {"this_property": ["The learned potential PET-OMat, first guess at the structure, which DFT may not use (4 atoms): 7 s on 4 vCPUs (Intel Xeon).", "The learned potential PET-OMat, screening and relaxations of candidate slabs, 3 runs (at most 112 atoms): from 20 s (1 face) to 94 s (13 faces) on 16 vCPUs (Intel Xeon), summing to 2.3 min.", "r²SCAN relaxation in a fixed cell (28 atoms, 64 k-points, cell with vacuum, 6 steps): 4 s on one H100 GPU.", "r²SCAN relaxation in a fixed cell (12 atoms, 144 k-points, cell with vacuum, 5 steps): 33 s on 4 vCPUs (Intel Xeon Platinum 8488C).", "r²SCAN single point, 5 runs: from 7 s (4 atoms, 4,335 k-points) to 66 s (28 atoms, 144 k-points, cell with vacuum) on 4 vCPUs (Intel Xeon), summing to 2.3 min.", "r²SCAN relaxation in a fixed cell (40 atoms, 48 k-points, cell with vacuum, 6 steps): 39 s on 16 vCPUs (Intel Xeon).", "r²SCAN single point (40 atoms, 108 k-points, cell with vacuum): 56 s on 16 vCPUs (Intel Xeon).", "Together these used 74 vCPU-minutes and 4 s of an H100.", "These runs were for 3 cuts of its faces together."]}}